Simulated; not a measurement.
{"formula": "BiAlTeO6", "space_group": "P-31c", "property": "dielectric response", "method": {"name": "r²SCAN perturbation theory, at 0 K", "program": "dft", "known_error": "In our tests of r²SCAN on salts of Pb or Bi, without spin–orbit coupling, the static permittivity was typically 17% from the measured one and up to 68% (12 crystals), and no electronic permittivity under 10 was compared with a measurement."}, "notes": ["The indices and the reflectance, at normal incidence, hold well below the gap and above the vibrations, and the polarisability is by Clausius and Mossotti's relation. A single permittivity is a mean over directions, and the single index and the reflectance follow from the mean electronic permittivity. The principal indices are listed lowest first, and the birefringence is their spread.", "Tensors have x along a and y in the plane of a and b, and a Born tensor is that of the atom at its site's listed position, with a row for each direction of the field.", "The listed frequencies are harmonic, at Γ and transverse, with each degenerate set given once. Stability away from Γ wasn't calculated.", "The remaining notes are on the crystal's structure and ground state.", "With spin–orbit coupling a gap in r²SCAN is usually too narrow, so it needn't be nearer the real one than the gap without."], "caution": "Some of these results are doubtful; see the notes after them.", "structure": {"cell": {"a": 5.078, "c": 10.037}, "sites": [["Bi", "2b", 0, 0, 0], ["Al", "2c", "1/3", "2/3", 0.25], ["Te", "2d", "2/3", "1/3", 0.25], ["O", "12i", 0.0024, 0.3749, 0.1447]], "relaxed_in": "r²SCAN", "starting_structure": "a calculated one from the Alexandria database"}, "values": {"static_permittivity": 22.6, "electronic_permittivity": 4.43, "ionic_permittivity": 18.2, "refractive_index": 2.11, "principal_refractive_indices": [2.094, 2.094, 2.128], "birefringence": 0.034, "reflectance_below_the_gap": 0.127, "electronic_polarisability_Å3_per_formula_unit": 14.3, "static_permittivity_tensor": [[20.1, 0, 0], [0, 20.1, 0], [0, 0, 27.7]], "electronic_permittivity_tensor": [[4.39, 0, 0], [0, 4.39, 0], [0, 0, 4.53]], "born_charges_e": [{"site": "Bi", "mean": 5.05, "tensor": [[4.71, -0.38, 0], [0.38, 4.71, 0], [0, 0, 5.74]]}, {"site": "Al", "mean": 3.07, "tensor": [[3.31, 0, 0], [0, 3.31, 0], [0, 0, 2.58]]}, {"site": "Te", "mean": 5.42, "tensor": [[5.41, 0, 0], [0, 5.41, 0], [0, 0, 5.44]]}, {"site": "O", "mean": -2.26, "tensor": [[-2.34, 0.21, 0.77], [0.4, -2.14, -0.97], [0.78, -0.79, -2.29]]}], "infrared_active_frequencies_cm-1": [77, 106, 112, 222, 235, 261, 313, 385, 455, 519, 529, 560, 629, 661], "permittivity_that_each_adds": [0.08, 6.65, 5.71, 0.1, 0.06, 0.9, 0.08, 1.72, 0.33, 0.81, 1.36, 0.0, 0.24, 0.17], "other_optical_frequencies_cm-1": [104, 139, 153, 237, 254, 317, 341, 350, 360, 437, 457, 546, 582, 609, 617, 620, 700, 712, 719, 760], "highest_polar_longitudinal_frequency_cm-1": 756}, "ground_state": {"method": "r²SCAN", "program": "dft", "energy_above_hull_meV_per_atom": 0, "magnetic_order": "none"}, "notes_on_the_results": {"notes": ["The k-mesh may be coarse for the vibrations. It wasn't refined further, since a small error in their forces would change the static permittivity by under 4%.", "Of the 18.2 that the ions add to the mean permittivity, 6.65 comes from the vibration at 106 cm⁻¹ (kinetic energy 54% Bi, 22% Te and 20% O), 5.71 from that at 112 cm⁻¹ (52% Bi, 32% O and 14% Te) and 1.72 from that at 385 cm⁻¹ (71% O and 27% Te). The polar vibrations' mean frequency, weighted by what each adds and taken over inverse squares, is 129 cm⁻¹.", "The lowest optical vibration's kinetic energy is 99% Bi, and the highest one's 75% O, 14% Te and 11% Al.", "The structure's symmetry forbids piezoelectricity.", "The remaining notes are on the crystal's structure and ground state.", "Without spin–orbit coupling, a wide gap in r²SCAN of an oxide of Bi is typically within about 10% of the measured edge of absorption."]}, "run_times": {"this_property": ["r²SCAN DFPT Γ-point phonons, permittivity and Born charges with their ground state (18 atoms, 48 k-points, further k-points of its own for the field's response): 57 s on 16 vCPUs (Intel Xeon)."]}}